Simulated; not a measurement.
{"formula": "Ba2SnSbAs", "space_group": "P2_1/m", "property": "Seebeck coefficient against doping and temperature", "of": {"carriers": "electrons"}, "method": {"name": "Boltzmann equation at a constant relaxation time, on r²SCAN's bands with spin–orbit coupling and without rVV10", "program": "The DFT code and BoltzTraP2 26.3.1", "known_error": "In our tests on six undoped semimetals at 300 K, it had the wrong sign in four, and missed the measured coefficients by 9 to 177 μV/K. In later tests with the DFT code on ScAs and WSi₂, whose bands overlap by over 1 eV, it had the right signs, and missed their small coefficients by up to 7 μV/K. In our tests on 18 doped crystals with gaps under 1 eV in r²SCAN, it missed 76 measured coefficients by 24 μV/K in the median, and nine in ten by under 100. Our checks add no k-points between the lines that a note describes, so a value can occasionally be off by several times what they show, above all where many bands cross near an edge, as in a supercell."}, "notes": ["The undoped values hang on the gap, and the coefficient above all on the assumption that electrons and holes have the same relaxation time.", "Each mass is that of one parabolic band with as many electrons and the same conductivity or Seebeck coefficient. Those are of the electrons alone, and count the undoped crystal's own among them.", "The values without an axis are for grains of all orientations side by side. In so low a symmetry the axes are the conductivity's principal ones, which are found anew at each doping and temperature.", "While one sign of carrier conducts, the coefficient depends on how the relaxation time changes with energy, and not on its length. The second set of values has scattering in proportion to the density of states, which in doped crystals missed measurements by more, nearly always falling short, and sometimes had the wrong sign.", "Doping only moves the Fermi level in the static crystal's bands, which is crude at 10²¹ per cm³. Phonon drag and polarons are left out, and whether the crystal can be so doped or so heated isn't calculated."], "caution": "Some of these results are doubtful; see the notes after them.", "values": {"net_doping_per_cm3": [1e+18, 1e+19, 1e+20, 1e+21], "seebeck_coefficient_microvolt_per_K": {"300 K": [-189, -159, -51, null], "600 K": [-115, -156, -101, null], "900 K": [-108, -128, -139, null]}, "seebeck_coefficient_with_scattering_by_density_of_states_microvolt_per_K": {"300 K": [-213, -116, -19, null], "600 K": [-153, -141, -42, null], "900 K": [-126, -123, -65, null]}, "seebeck_coefficient_by_axis_microvolt_per_K": {"best conducting": {"300 K": [-220, -162, -54, null], "600 K": [-147, -175, -109, null], "900 K": [-139, -155, -152, null]}, "second": {"300 K": [-163, -155, -43, null], "600 K": [-70, -134, -80, null], "900 K": [-44, -76, -100, null]}, "third": {"300 K": [-76, -152, -40, null], "600 K": [-24, -77, -74, null], "900 K": [-33, -41, -86, null]}}, "conductivity_over_relaxation_time_1e18_per_ohm_m_s": {"300 K": [0.25, 1.1, 9.5, null], "600 K": [1.3, 1.7, 9.1, null], "900 K": [3.1, 3.3, 8.8, null]}, "conductivity_over_relaxation_time_by_axis_1e18_per_ohm_m_s": {"best conducting": {"300 K": [0.5, 2.4, 21, null], "600 K": [2.6, 3.6, 20, null], "900 K": [6.4, 7.1, 20, null]}, "second": {"300 K": [0.16, 0.7, 5.2, null], "600 K": [0.82, 1.0, 4.7, null], "900 K": [1.7, 1.8, 4.2, null]}, "third": {"300 K": [0.097, 0.36, 2.6, null], "600 K": [0.51, 0.59, 2.3, null], "900 K": [1.1, 1.1, 2.1, null]}}, "undoped_seebeck_coefficient_microvolt_per_K": {"300 K": -135, "600 K": -108, "900 K": -106}, "undoped_seebeck_coefficient_with_scattering_by_density_of_states_microvolt_per_K": {"300 K": -215, "600 K": -153, "900 K": -126}, "undoped_seebeck_coefficient_by_axis_microvolt_per_K": {"best conducting": {"300 K": -184, "600 K": -141, "900 K": -136}, "second": {"300 K": -87, "600 K": -58, "900 K": -39}, "third": {"300 K": 6, "600 K": -19, "900 K": -32}}, "undoped_conductivity_over_relaxation_time_1e18_per_ohm_m_s": {"300 K": 0.2, "600 K": 1.3, "900 K": 3.0}, "undoped_conductivity_over_relaxation_time_by_axis_1e18_per_ohm_m_s": {"best conducting": {"300 K": 0.39, "600 K": 2.6, "900 K": 6.3}, "second": {"300 K": 0.14, "600 K": 0.81, "900 K": 1.7}, "third": {"300 K": 0.089, "600 K": 0.51, "900 K": 1.0}}, "undoped_carriers_of_each_sign_per_cm3": {"300 K": 1.3e+18, "600 K": 9.4e+18, "900 K": 2.5e+19}, "fermi_level_above_the_conduction_band_bottom_eV": {"300 K": [-0.02, 0.04, 0.22, null], "600 K": [0.0, 0.02, 0.2, null], "900 K": [0.01, 0.03, 0.17, null]}, "conductivity_mass_in_electron_masses": {"300 K": [0.24, 0.25, 0.3, null], "600 K": [0.27, 0.27, 0.31, null], "900 K": [0.3, 0.3, 0.33, null]}, "seebeck_mass_in_electron_masses": {"300 K": [0.31, 0.32, 0.37, null], "600 K": [0.34, 0.34, 0.39, null], "900 K": [0.39, 0.39, 0.43, null]}, "highest_power_factor_over_relaxation_time_1e10_W_per_m_K2_s": {"300 K": 3.3, "600 K": 11, "900 K": 21}, "doping_at_that_power_factor_per_cm3": {"300 K": 6e+20, "600 K": 6e+20, "900 K": 4e+20}, "seebeck_coefficient_at_that_power_factor_microvolt_per_K": {"300 K": -30, "600 K": -54, "900 K": -88}, "with_a_coefficient_of_at_least_100_microvolt_per_K": {"highest_power_factor_over_relaxation_time_1e10_W_per_m_K2_s": {"300 K": 3.0, "600 K": 9.3, "900 K": 20}, "doping_at_that_power_factor_per_cm3": {"300 K": 2e+19, "600 K": 1e+20, "900 K": 3e+20}, "seebeck_coefficient_at_that_power_factor_microvolt_per_K": {"300 K": -122, "600 K": -101, "900 K": -101}}, "gap_of_these_bands_eV": 0.09}, "structure": {"cell": {"a": 7.517, "b": 4.628, "c": 11.567, "beta": 107.7}, "sites": [["Ba", "2e", 0.1732, 0.25, 0.3837], ["Ba", "2e", 0.7651, 0.25, 0.0085], ["Sn", "2e", 0.315, 0.25, 0.7782], ["Sb", "2e", 0.6734, 0.25, 0.3732], ["As", "2e", 0.9818, 0.25, 0.8183]], "relaxed_in": "r²SCAN+rVV10", "starting_structure": "a calculated one from the Alexandria database"}, "ground_state": {"method": "r²SCAN+rVV10", "program": "dft", "energy_above_hull_meV_per_atom": 58, "magnetic_order": "none"}, "notes_on_the_results": {"notes": ["The undoped crystal's own electrons and holes change the coefficient by 10 μV/K or more up to 10¹⁸ per cm³ at 300 K, up to 10¹⁹ at 600 K and up to 10¹⁹ at 900 K, and the second set's often at heavier doping and lower temperature too. Those values hang on the gap, and on giving electrons and holes the same relaxation time. r²SCAN usually makes a gap too narrow. HSE06 gives these bands a gap of 0.28 eV.", "The bands have a gap of 0.09 eV, against a gap of 0.12 eV without spin–orbit coupling. A narrow gap or an overlap can change much with the method, and these results with it.", "Within 0.3 eV of their bottom, the conduction bands have minima at the zone-boundary point k = (0.5, 0, 0) (one valley). Here k is in the reciprocal axes of the conventional cell. Valleys with a barrier of under 15 meV between them count as one. Where two bands cross, the interpolation can make the crossing look like a valley.", "The sums count the calculated bands' states within 1.2 eV of the band edges, with BoltzTraP2's limit on the Fermi function's argument (fd._FD_XMAX) set to 60. For the second set, our script finds the mean squared velocity at each energy in bins of 0.005 meV, on up to eight randomly shifted k-meshes.", "BoltzTraP2 interpolated the bands from 781 k-points that symmetry leaves distinct, and misses further points near the edges by about 1 meV. The crystal's lattice planes lie up to 11.0 Å apart, so each k-point near a band edge was put on a line of 16 across the zone, at right angles to those planes. As a check, the sums were repeated with lines of half as many, and with a Fourier series that is smoother from one line to the next, and on a coarser mesh of the interpolated bands, each time with other random shifts. That changes the given tables of Seebeck coefficients and conductivities by 1% or less, with a coefficient's size taken as at least 86 μV/K and at most 500.", "A null Seebeck coefficient at one doping is where the Fermi level would lie over 0.5 eV beyond the gap, which wasn't calculated.", "The highest power factor is sought among the dopings of 10¹⁷ to 10²¹ per cm³ that give the coefficient the carriers' own sign, and leave the Fermi level within 0.5 eV of the gap. At 300 and 600 K it is still rising at one of those limits. At 300, 600 and 900 K its coefficient is under 100 μV/K in size, so the carriers' own conduction of heat would leave a poor thermoelectric.", "The remaining notes are on the crystal's structure and ground state.", "In r²SCAN+rVV10, a gap as narrow as this crystal's is often half the real one, or less."]}, "run_times": {"this_property": ["r²SCAN single point, 2 runs (10 atoms): 10 s (24 k-points) and 20 s (96 k-points) on 4 vCPUs (AMD EPYC).", "r²SCAN single point with band energies (10 atoms, 60 k-points, bands at 92 k-points): 14 s on 16 vCPUs (AMD EPYC).", "r²SCAN single point with band energies (10 atoms, 60 k-points, bands at 10 k-points): 19 s on 4 vCPUs (AMD EPYC).", "r²SCAN+SOC single point with band energies, 4 runs (10 atoms, 48 k-points): from 24 s (bands at 36 k-points) to 59 s (bands at 100 k-points) on 16 vCPUs, summing to 2.5 min.", "r²SCAN+SOC single point with band energies, 3 runs (10 atoms, 48 k-points, bands at 190 k-points): 95 s to 3.0 min each on 16 vCPUs (Intel Xeon), summing to 7.0 min.", "BoltzTraP2, band interpolation and Boltzmann transport, 4 runs (10 atoms, 7 bands): from 16 s to 29 s (both of those: 781 irreducible k-points) on 4 vCPUs (Intel Xeon), summing to 83 s.", "BoltzTraP2, band interpolation and search for valleys (10 atoms, 7 bands, 217 irreducible k-points): 5 s on 4 vCPUs (AMD EPYC).", "Together these used 2.7 vCPU-hours."]}}